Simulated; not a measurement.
{"formula": "In2TeO6", "space_group": "P4_2/mnm", "property": "Bader charges", "method": {"name": "r²SCAN, with Bader's analysis of the density", "program": "our DFT code", "known_error": "In our tests on over 100 crystals, our DFT code's and VASP's mean charges of an element differed by 0.01 e in the median, and by about 0.3 e at most, in perchlorates, where our DFT code's match a calculation with all the electrons."}, "notes": ["A Bader charge is not an oxidation state: in a salt it's usually smaller, and in an alloy it also counts how the atoms share the space.", "Our own script averages the atoms' charges, and gives any maximum of the density on a bond between two like atoms of a non-metal or metalloid to those atoms.", "The values leave out spin–orbit coupling.", "The remaining notes are on the crystal's structure and ground state.", "The gap of an oxide of Zn, Cd, In or tetravalent Sn in r²SCAN is often half the real one."], "structure": {"cell": {"a": 4.806, "c": 9.63}, "sites": [["In", "4e", 0, 0, 0.3347], ["Te", "2a", 0, 0, 0], ["O", "4f", 0.2847, 0.2847, 0], ["O", "8j", 0.3136, 0.3136, 0.3483]], "relaxed_in": "r²SCAN", "starting_structure": "a calculated one from the Open Quantum Materials Database"}, "values": {"mean_charges_e": {"In": 2.05, "Te": 3.47, "O": -1.26}, "mean_basin_volumes_Å3": {"In": 11.5, "Te": 8.6, "O": 13.3}}, "ground_state": {"method": "r²SCAN", "program": "our DFT code", "energy_above_hull_meV_per_atom": 24, "magnetic_order": "none"}, "notes_on_the_results": {"notes": ["The remaining notes are on the crystal's structure and ground state.", "The crystal lies 24 meV per atom above another structure of this formula, one from the Materials Project in space group P321."]}, "run_times": {"this_property": ["Our DFT code, r²SCAN single point with Bader charges (18 atoms, 192 k-points): 17 s on 4 vCPUs (AMD EPYC)."]}}